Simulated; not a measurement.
{"formula": "BaAg2SiTeSe3", "space_group": "Cm", "property": "Bader charges", "method": {"name": "r²SCAN+rVV10, with Bader's analysis of the density", "program": "our DFT code", "known_error": "In our tests on over 100 crystals, our DFT code's and VASP's mean charges of an element differed by 0.01 e in the median, and by about 0.3 e at most, in perchlorates, where our DFT code's match a calculation with all the electrons."}, "notes": ["A Bader charge is not an oxidation state: in a salt it's usually smaller, and in an alloy it also counts how the atoms share the space.", "Our own script averages the atoms' charges, and gives any maximum of the density on a bond between two like atoms of a non-metal or metalloid to those atoms.", "The values leave out spin–orbit coupling.", "The remaining notes are on the crystal's structure and ground state.", "r²SCAN+rVV10 puts Cu's and Ag's filled d levels too high, so such a compound's gap is typically 0.6 to 1.1 eV too narrow, and can close."], "structure": {"cell": {"a": 8.389, "b": 9.984, "c": 6.594, "beta": 128.26}, "sites": [["Ag", "4b", 0, 0.2438, 0], ["Ba", "2a", 0.4868, 0, 0.4594], ["Si", "2a", 0.022, 0, 0.5097], ["Te", "2a", 0.6654, 0, 0.0955], ["Se", "2a", 0.0291, 0, 0.8608], ["Se", "4b", 0.1684, 0.1894, 0.503]], "relaxed_in": "r²SCAN+rVV10", "starting_structure": "a calculated one from the Open Quantum Materials Database"}, "values": {"mean_charges_e": {"Ag": 0.27, "Ba": 1.48, "Si": 1.96, "Te": -0.7, "Se": -1.09}, "mean_basin_volumes_Å3": {"Ag": 23.5, "Ba": 27.6, "Si": 9.7, "Te": 36.9, "Se": 31.9}}, "ground_state": {"method": "r²SCAN+rVV10", "program": "our DFT code", "energy_above_hull_meV_per_atom": 46, "magnetic_order": "none"}, "run_times": {"this_property": ["Our DFT code, r²SCAN+rVV10 single point with Bader charges (8 atoms, 192 k-points): 51 s on 4 vCPUs (AMD EPYC)."]}}